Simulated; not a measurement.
{"formula": "Ca2FeO4", "space_group": "I4/mmm", "property": "band gap", "method": {"name": "HSE06, without phonons or spin–orbit coupling", "program": "dft", "known_error": "In our tests HSE06 and r²SCAN disagreed on which magnets are half-metals, as on Co₂MnSi and Co₂FeSi, and we have no test of one spin's gap against measurement."}, "notes": ["HSE06 exaggerates a metal's splitting of the spins, and can make a half-metal of one that really has no such gap, or no moments.", "The calculation keeps the crystal's symmetry, so it could miss a gap that needs orbitals or charges to order, or atoms to pair.", "The remaining notes are on the crystal's structure and ground state.", "r²SCAN+U can choose the wrong magnetic order, or give one to a crystal that really has none."], "caution": "The crystal's structure or ground state is in some doubt; see the notes after the results.", "values": {"band_gap_eV": 0.0, "gap_of_one_spin_eV": 2.16, "sizes_of_the_largest_moments_within_atomic_spheres_μB": {"Fe": 3.45}}, "structure": {"cell": {"a": 3.759, "c": 11.759}, "sites": [["Ca", "4e", 0, 0, 0.3563], ["Fe", "2a", 0, 0, 0], ["O", "4c", 0, 0.5, 0], ["O", "4e", 0, 0, 0.1643]], "relaxed_in": "r²SCAN+U (U = 2.5 eV on Fe)", "starting_structure": "a calculated one from the Alexandria database"}, "ground_state": {"method": "r²SCAN+U", "program": "dft", "energy_above_hull_meV_per_atom": 6, "band_gap_eV": 0.0, "magnetic_order": "ferromagnetic"}, "notes_on_the_results": {"notes": ["It is a half-metal in HSE06: the minority spin has a gap of 2.16 eV, with the Fermi level about 1.3 eV above the gap's lower edge.", "In r²SCAN+U it is a half-metal too.", "The remaining notes are on the crystal's structure and ground state.", "Another structure of this formula, one built by analogy in space group Pbca, lies 5 meV per atom below the crystal.", "The Fe ions lie on a symmetry axis and, by a rough count from the net moment, may have their d level partly filled, and no run started from a Jahn–Teller distortion that alternates from ion to ion. So r²SCAN+U could have missed a gap that needs such a distortion, or an order of the orbitals or charges.", "The crystal comes out as a metal with its U, which suits insulators: a U favours moments, and an order of charges or orbitals that would open a gap can be missed."]}, "run_times": {"this_property": ["HSE06 single point with band energies, 2 runs (7 atoms, 243 k-points, bands at 4 k-points, spin-polarised): 21 to 24 s each on 16 vCPUs.", "PBEsol+U single point, 6 runs (7 atoms, 32 k-points, spin-polarised): 3 to 5 s each on 4 vCPUs (AMD EPYC), summing to 26 s.", "PBEsol+U search for the lowest filling of the orbitals (7 atoms, 32 k-points, spin-polarised, light settings): 12 s on 4 vCPUs (AMD EPYC).", "Together these used 15 vCPU-minutes."]}}